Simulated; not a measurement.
{"formula": "Ca2In2Ga", "space_group": "C2/m", "property": "electric field gradients and quadrupole couplings", "method": {"name": "r²SCAN", "program": "dft", "known_error": "In our tests on 74 crystals, 83 quadrupole couplings of various elements lay typically 10% from the measured ones, and within 25% four times in five, though small ones can be far off."}, "notes": ["The gradients are for atoms at rest. Vzz is the tensor's principal value of largest size. A coupling is the size of eQVzz/h, for the isotope's tabulated quadrupole moment Q (Stone, IAEA, INDC(NDS)-0833, 2021). A site's number counts its element's sites in the structure's order.", "Spin–orbit coupling is left out, which can move the gradients at and beside In. In our tests it moved some heavy elements' by next to nothing, and Bi's in Bi₂Se₃ by over half."], "structure": {"cell": {"a": 11.346, "b": 4.558, "c": 11.558, "beta": 116.24}, "sites": [["Ca", "4i", 0.0028, 0, 0.3291], ["Ca", "4i", 0.1861, 0, 0.1135], ["In", "4i", 0.3485, 0, 0.4477], ["In", "4i", 0.4717, 0, 0.1135], ["Ga", "4i", 0.29, 0, 0.6682]], "relaxed_in": "r²SCAN", "starting_structure": "a calculated one from the Alexandria database"}, "values": {"sites": {"Ca1": {"Vzz_1e21_V_per_m2": 1.03, "asymmetry": 0.1, "isotope": "43Ca", "quadrupole_coupling_size_MHz": 1.01, "highest_NQR_line_MHz": 0.217}, "Ca2": {"Vzz_1e21_V_per_m2": -1.17, "asymmetry": 0.38, "isotope": "43Ca", "quadrupole_coupling_size_MHz": 1.16, "highest_NQR_line_MHz": 0.244}, "In1": {"Vzz_1e21_V_per_m2": 8.06, "asymmetry": 0.29, "isotope": "115In", "quadrupole_coupling_size_MHz": 150, "highest_NQR_line_MHz": 24.9}, "In2": {"Vzz_1e21_V_per_m2": -5.42, "asymmetry": 0.43, "isotope": "115In", "quadrupole_coupling_size_MHz": 101, "highest_NQR_line_MHz": 16.6}, "Ga": {"Vzz_1e21_V_per_m2": 2.05, "asymmetry": 0.72, "Vzz_axis": "towards a neighbouring In", "isotope": "69Ga", "quadrupole_coupling_size_MHz": 8.47, "highest_NQR_line_MHz": 4.59}}}, "ground_state": {"method": "r²SCAN", "program": "dft", "energy_above_hull_meV_per_atom": 39, "magnetic_order": "none"}, "notes_on_the_results": {"notes": ["By Löwdin's projections, Ga's p orbital along the axis of Vzz holds 0.80 electrons, and the two across it 0.82 each on average. These counts move charge from anions to cations, so they compare only between sites with like neighbours, and to about 0.03 electron. In our tests an imbalance of under 0.2 electron followed the gradient poorly.", "At Ca1, Ca2, In1 and In2, a coarser mesh of k-points may change the gradient by up to a quarter, or by 0.04 × 10²¹ V/m² where it is small."]}, "run_times": {"this_property": ["r²SCAN single point with electric field gradients, 2 runs (10 atoms): 24 s (882 k-points) and 35 s (1,620 k-points) on 16 vCPUs (AMD EPYC).", "r²SCAN single point (10 atoms, 384 k-points): 19 s on 16 vCPUs (AMD EPYC).", "Together these used 21 vCPU-minutes."]}}